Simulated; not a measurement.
{"formula": "C18H14N4O2", "space_group": "P-1", "property": "Bader charges", "method": {"name": "r²SCAN+rVV10, with Bader's analysis of the density", "program": "our DFT code", "known_error": "In our tests on over 100 crystals, our DFT code's and VASP's mean charges of an element differed by 0.01 e in the median, and by about 0.3 e at most, in perchlorates, where our DFT code's match a calculation with all the electrons."}, "notes": ["Sites are numbered by element in the order of the structure's list, and are given only where an element's atoms differ by 0.05 e or more.", "A Bader charge is not an oxidation state: in a salt it's usually smaller, and in an alloy it also counts how the atoms share the space.", "Our own script averages the atoms' charges, and gives any maximum of the density on a bond between two like atoms of a non-metal or metalloid to those atoms.", "The remaining notes are on the crystal's structure and ground state.", "In a crystal of molecules, the gap in r²SCAN+rVV10 was typically 35 to 45% narrower than by G₀W₀ in our tests."], "structure": {"cell": {"a": 5.709, "b": 7.596, "c": 8.685, "alpha": 81.65, "beta": 75.22, "gamma": 72.13}, "sites": [["C", "2i", 0.0266, 0.4345, 0.3533], ["C", "2i", 0.0438, 0.3571, 0.2013], ["C", "2i", 0.2105, 0.4698, 0.5629], ["C", "2i", 0.2384, 0.4037, 0.4168], ["C", "2i", 0.2498, 0.1498, 0.9039], ["C", "2i", 0.2923, 0.8044, 0.255], ["C", "2i", 0.3575, 0.2712, 0.9492], ["C", "2i", 0.3866, 0.0462, 0.7748], ["C", "2i", 0.3783, 0.933, 0.3059], ["H", "2i", 0.066, 0.1391, 0.9693], ["H", "2i", 0.1121, 0.7807, 0.3159], ["H", "2i", 0.2649, 1.0128, 0.4066], ["H", "2i", 0.3082, 0.9489, 0.7398], ["H", "2i", 0.3435, 0.4602, 0.1005], ["H", "2i", 0.3717, 0.4465, 0.6146], ["H", "2i", 0.4243, 0.3297, 0.3523], ["O", "2i", 0.1157, 0.714, 0.8116], ["N", "2i", 0.2514, 0.3696, 0.0851], ["N", "2i", 0.421, 0.702, 0.1315]], "relaxed_in": "r²SCAN+rVV10", "starting_structure": "a measured one from the Crystallography Open Database"}, "values": {"mean_charges_e": {"C": 0.32, "H": 0.14, "O": -1.22, "N": -1.32}, "charges_of_unlike_sites_e": {"C1": -0.04, "C2": 1.52, "C3": -0.02, "C4": -0.04, "C5": -0.01, "C6": 0.55, "C7": 0.99, "C8": -0.04, "C9": -0.03, "H1": 0.12, "H2": 0.06, "H3": 0.05, "H4": 0.1, "H5": 0.49, "H6": 0.08, "H7": 0.09}, "mean_basin_volumes_Å3": {"C": 9.6, "H": 5.6, "O": 17.9, "N": 14.0}}, "ground_state": {"method": "r²SCAN+rVV10", "program": "our DFT code", "energy_above_hull_meV_per_atom": 193, "magnetic_order": "none"}, "notes_on_the_results": {"notes": ["The remaining notes are on the crystal's structure and ground state.", "Its volume ends 7% smaller than in the measured structure from which it began. The calculation leaves out thermal and zero-point expansion."]}, "run_times": {"this_property": ["Our DFT code, r²SCAN+rVV10 single point with Bader charges (38 atoms, 120 k-points): 17 s on 16 vCPUs (AMD EPYC)."]}}